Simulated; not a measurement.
{"formula": "Eu2RhCuIn4", "space_group": "Amm2", "property": "Bader charges", "method": {"name": "r²SCAN, with Bader's analysis of the density", "program": "our DFT code", "known_error": "In our tests on over 100 crystals, our DFT code's and VASP's mean charges of an element differed by 0.01 e in the median, and by about 0.3 e at most, in perchlorates, where our DFT code's match a calculation with all the electrons."}, "notes": ["Sites are numbered by element in the order of the structure's list, and are given only where an element's atoms differ by 0.05 e or more.", "A Bader charge is not an oxidation state: in a salt it's usually smaller, and in an alloy it also counts how the atoms share the space.", "Our own script averages the atoms' charges, and gives any maximum of the density on a bond between two like atoms of a non-metal or metalloid to those atoms.", "Electrons between the atoms, as in an electride, count as an atom's unless the density has a maximum there.", "The remaining notes are on the crystal's structure and ground state.", "r²SCAN puts Eu's filled 4f levels too high, which narrows the gap of a compound of divalent Eu or closes it, and its volume can be 5% too small.", "r²SCAN can choose the wrong magnetic order in a metal."], "values": {"mean_charges_e": {"Eu": 1.25, "Rh": -1.15, "Cu": -0.68, "In": -0.17}, "charges_of_unlike_sites_e": {"In1": -0.1, "In2": -0.23}, "mean_basin_volumes_Å3": {"Eu": 20.9, "Rh": 23.4, "Cu": 18.7, "In": 24.9}}, "structure": {"cell": {"a": 7.706, "b": 4.461, "c": 10.679}, "sites": [["Eu", "2a", 0, 0, 0], ["Eu", "2b", 0.5, 0, 0.1247], ["Rh", "2a", 0, 0, 0.2758], ["Cu", "2b", 0.5, 0, 0.8414], ["In", "4c", 0.1987, 0, 0.7117], ["In", "4c", 0.3047, 0, 0.4129]], "relaxed_in": "r²SCAN", "starting_structure": "a calculated one from the Open Quantum Materials Database"}, "ground_state": {"method": "r²SCAN", "program": "our DFT code", "energy_above_hull_meV_per_atom": 31, "magnetic_order": "ferromagnetic"}, "run_times": {"this_property": ["Our DFT code, r²SCAN single point with Bader charges (8 atoms, 576 k-points, spin-polarised): 2.7 min on 16 vCPUs (Intel Xeon)."]}}